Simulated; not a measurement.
{"formula": "CoPt14Cu", "space_group": "Amm2", "property": "band gap", "method": {"name": "HSE06, without phonons or spin–orbit coupling", "program": "dft", "known_error": "In our tests HSE06 closed several narrow gaps, of up to 0.3 eV, and an optical one of 0.75 eV. A zero can also be false where the real crystal has a lower symmetry."}, "notes": ["The remaining notes are on the crystal's structure and ground state.", "r²SCAN puts the magnetic metals Cr, Fe and Co too low in energy beside many of their compounds, so one that has been made can seem unstable, most of all where that element is among its competing phases.", "r²SCAN can give a metal moments that are too large, or that the real one lacks, and can choose the wrong order."], "values": {"band_gap_eV": 0.0}, "structure": {"cell": {"a": 9.158, "b": 5.49, "c": 9.515}, "sites": [["Co", "2a", 0, 0, 0], ["Pt", "2b", 0.5, 0, 0.1706], ["Pt", "2b", 0.5, 0, 0.6717], ["Pt", "4c", 0.2442, 0, 0.8344], ["Pt", "4c", 0.2445, 0, 0.3347], ["Pt", "4d", 0, 0.2502, 0.2484], ["Pt", "4e", 0.5, 0.2496, 0.4215], ["Pt", "8f", 0.2395, 0.2498, 0.0821], ["Cu", "2a", 0, 0, 0.497]], "relaxed_in": "r²SCAN", "starting_structure": "a calculated one from the Alexandria database"}, "ground_state": {"method": "r²SCAN", "program": "dft", "energy_above_hull_meV_per_atom": 54, "band_gap_eV": 0.0, "band_gap_with_spin_orbit_eV": 0.0, "magnetic_order": "antiferromagnetic"}, "run_times": {"this_property": ["HSE06 single point with band energies (32 atoms, 16 k-points, bands at 6 k-points, spin-polarised): 7.9 min on 32 vCPUs (Intel Xeon).", "HSE06 single point (32 atoms, 16 k-points, spin-polarised): 4.3 min on 16 vCPUs (Intel Xeon).", "Together these used 5.4 vCPU-hours."]}}